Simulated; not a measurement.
{"formula": "Ba6Au5Sn", "space_group": "Immm", "property": "electric field gradients and quadrupole couplings", "method": {"name": "r²SCAN", "program": "dft", "known_error": "These runs use's own PAW data, which differ from the ground state's."}, "notes": ["The gradients are for atoms at rest. Vzz is the tensor's principal value of largest size. A coupling is the size of eQVzz/h, for the isotope's tabulated quadrupole moment Q (Stone, IAEA, INDC(NDS)-0833, 2021). A site's number counts its element's sites in the structure's order.", "Spin–orbit coupling is left out, which can move the gradients at and beside Au and Sn. In our tests it moved some heavy elements' by next to nothing, and Bi's in Bi₂Se₃ by over half."], "caution": "Some of these results are doubtful; see the notes after them.", "values": {"sites": {"Ba1": {"Vzz_1e21_V_per_m2": -4.19, "asymmetry": 0.62, "isotope": "137Ba", "quadrupole_coupling_size_MHz": 23.9, "highest_NQR_line_MHz": 12.7}, "Ba2": {"Vzz_1e21_V_per_m2": -4.68, "asymmetry": 0.31, "isotope": "137Ba", "quadrupole_coupling_size_MHz": 26.7, "highest_NQR_line_MHz": 13.6}, "Au1": {"Vzz_1e21_V_per_m2": 12.2, "asymmetry": 0.68, "Vzz_axis": "along a", "isotope": "197Au", "quadrupole_coupling_size_MHz": 161, "highest_NQR_line_MHz": 86.7}, "Au2": {"Vzz_1e21_V_per_m2": -2.78, "asymmetry": 0.43, "Vzz_axis": "along b", "isotope": "197Au", "quadrupole_coupling_size_MHz": 36.8, "highest_NQR_line_MHz": 18.9}, "Au3": {"Vzz_1e21_V_per_m2": 1.9, "asymmetry": 0.15, "Vzz_axis": "along b", "isotope": "197Au", "quadrupole_coupling_size_MHz": 25.1, "highest_NQR_line_MHz": 12.6}, "Sn": {"Vzz_1e21_V_per_m2": 7.12, "asymmetry": 0.9}}}, "structure": {"cell": {"a": 5.662, "b": 8.154, "c": 17.118}, "sites": [["Ba", "4g", 0, 0.24, 0], ["Ba", "8l", 0, 0.2519, 0.3309], ["Au", "2b", 0, 0.5, 0.5], ["Au", "4i", 0, 0, 0.1673], ["Au", "4j", 0.5, 0, 0.3379], ["Sn", "2c", 0.5, 0.5, 0]], "relaxed_in": "r²SCAN", "starting_structure": "a calculated one from the Alexandria database"}, "ground_state": {"method": "r²SCAN", "program": "dft", "energy_above_hull_meV_per_atom": 44, "magnetic_order": "none"}, "notes_on_the_results": {"notes": ["At Au2, a coarser mesh of k-points changes the gradient by 19%.", "At Au3, a coarser mesh of k-points changes the gradient by 22%.", "By Löwdin's projections in the DFT code, Au1's d orbitals hold 9.74 electrons, and dxy + dx²−y² − (dxz + dyz)/2 − dz² is +0.01, with z along the axis of Vzz; Au2's d orbitals hold 9.74 electrons, and dxy + dx²−y² − (dxz + dyz)/2 − dz² is 0.00, with z along the axis of Vzz; Au3's d orbitals hold 9.74 electrons, and dxy + dx²−y² − (dxz + dyz)/2 − dz² is +0.01, with z along the axis of Vzz. These counts move charge from anions to cations, so they compare only between sites with like neighbours, and to about 0.03 electron. A positive imbalance makes Vzz more positive, but uneven p orbitals, which aren't counted, often outweigh it.", "The gradient at Au1, Au2 and Au3 is less sure than the known error says. Those of linear gold(I) were 11 to 38% too small, and those of square-planar gold(III) up to 1.9 mm/s off, most of all where the measured one is near zero.", "At Ba1, Ba2 and Sn, a coarser mesh of k-points may change the gradient by up to a quarter, or by 0.04 × 10²¹ V/m² where it is small.", "Where the asymmetry is near 1, Vzz's sign and axis say little."]}, "run_times": {"this_property": ["r²SCAN single point with electric field gradients (12 atoms, 480 k-points): 2.1 min on 4 vCPUs (Intel Xeon).", "r²SCAN single point with electric field gradients on a coarser k-mesh as a check (12 atoms, 240 k-points): 88 s on 4 vCPUs (Intel Xeon).", "r²SCAN single point (12 atoms, 240 k-points): 14 s on 16 vCPUs (AMD EPYC).", "Together these used 18 vCPU-minutes."]}}